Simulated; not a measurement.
{"formula": "CuIn5Se8", "space_group": "F-43m", "property": "phonon spectrum", "method": {"name": "harmonic phonons by finite displacements in r²SCAN+rVV10", "program": "The DFT code for the forces and phonopy 4.13 for the interpolation, with our own scripts for the force constants and sums", "known_error": "In our tests on crystals that r²SCAN makes metals without moments, the entropy at 298 K was typically 2% from the measured one and at worst 13% too low (13 crystals), the highest optical frequency at Γ, without any longitudinal shift, typically 4% and at worst 14% (14), and the zone's boundary wasn't tested."}, "notes": ["The force constants are from frozen waves at 3 distinct wavevectors, on a superlattice that is at least 15 Å across.", "The electrons are smeared by 0.15 eV, which weakens any anomaly that comes from the Fermi surface.", "The sums over the modes are given whether or not the crystal survives to each temperature, and leave out anharmonicity, thermal expansion and the electrons' part.", "The k-points can move a metal's low modes far: in our tests a denser mesh raised one by half in one metal, and made a large imaginary one real in another.", "An instability that the Fermi surface causes between the calculated wavevectors could be missed, as could a weak one to a uniform strain.", "The Debye temperature is that of a Debye spectrum with the same mean frequency, and can lie far from the usual one, which rests on the sound waves.", "The dispersion's lines are in the reciprocal axes of the conventional cell, and run from Γ up to the wave that doubles the primitive cell. A point with * is interpolated, which is least sure for the lowest branches, and can make a real mode imaginary.", "The remaining notes are on the crystal's structure and ground state.", "r²SCAN+rVV10 puts Cu's and Ag's filled d levels too high, so such a compound's gap is typically 0.6 to 1.1 eV too narrow, and can close."], "caution": "Some of these results are doubtful; see the notes after them.", "values": {"has_imaginary_modes": false, "highest_frequency_cm-1": 233, "optical_frequencies_at_gamma_cm-1": [38, 38, 38, 61, 61, 61, 63, 63, 85, 85, 85, 110, 110, 110, 114, 114, 140, 140, 140, 157, 157, 157, 158, 158, 158, 163, 165, 165, 165, 180, 180, 195, 195, 195, 205, 205, 205, 215, 222], "frequencies_at_zone_boundary_cm-1": {"L": [31, 31, 36, 40, 40, 59, 59, 66, 66, 77, 85, 99, 107, 107, 107, 116, 116, 122, 122, 122, 142, 142, 147, 151, 155, 155, 158, 158, 158, 158, 171, 174, 176, 176, 193, 193, 198, 198, 201, 213, 224, 230], "X": [41, 41, 50, 50, 50, 62, 70, 71, 71, 78, 84, 93, 95, 95, 112, 115, 118, 118, 121, 123, 140, 140, 153, 155, 155, 156, 156, 163, 165, 165, 169, 171, 177, 180, 193, 193, 197, 199, 199, 208, 211, 233]}, "dispersion_cm-1": {"(ζ, 0, 0)": {"ζ = 0": [0, 0, 0, 38, 38, 38, 61, 61, 61, 63, 63, 85, 85, 85, 110, 110, 110, 114, 114, 140, 140, 140, 157, 157, 157, 158, 158, 158, 163, 165, 165, 165, 180, 180, 195, 195, 195, 205, 205, 205, 215, 222], "ζ = 1/2*": [30, 30, 42, 42, 46, 51, 62, 63, 66, 66, 69, 89, 89, 95, 111, 115, 122, 122, 124, 135, 135, 138, 145, 154, 154, 157, 157, 162, 166, 166, 168, 169, 176, 177, 194, 194, 196, 203, 203, 206, 217, 226], "ζ = 1": [41, 41, 50, 50, 50, 62, 70, 71, 71, 78, 84, 93, 95, 95, 112, 115, 118, 118, 121, 123, 140, 140, 153, 155, 155, 156, 156, 163, 165, 165, 169, 171, 177, 180, 193, 193, 197, 199, 199, 208, 211, 233]}, "(ζ, ζ, 0)": {"ζ = 0": [0, 0, 0, 38, 38, 38, 61, 61, 61, 63, 63, 85, 85, 85, 110, 110, 110, 114, 114, 140, 140, 140, 157, 157, 157, 158, 158, 158, 163, 165, 165, 165, 180, 180, 195, 195, 195, 205, 205, 205, 215, 222], "ζ = 1/2*": [24, 40, 43, 46, 48, 58, 59, 66, 68, 72, 81, 86, 100, 104, 116, 118, 121, 122, 123, 128, 129, 140, 143, 153, 156, 156, 158, 158, 161, 164, 172, 174, 175, 176, 193, 195, 196, 196, 204, 212, 218, 229], "ζ = 1": [41, 41, 50, 50, 50, 62, 70, 71, 71, 78, 84, 93, 95, 95, 112, 115, 118, 118, 121, 123, 140, 140, 153, 155, 155, 156, 156, 163, 165, 165, 169, 171, 177, 180, 193, 193, 197, 199, 199, 208, 211, 233]}, "(ζ, ζ, ζ)": {"ζ = 0": [0, 0, 0, 38, 38, 38, 61, 61, 61, 63, 63, 85, 85, 85, 110, 110, 110, 114, 114, 140, 140, 140, 157, 157, 157, 158, 158, 158, 163, 165, 165, 165, 180, 180, 195, 195, 195, 205, 205, 205, 215, 222], "ζ = 1/4*": [19, 19, 37, 41, 41, 56, 60, 60, 64, 64, 68, 88, 95, 95, 114, 114, 116, 121, 121, 133, 137, 137, 150, 155, 156, 156, 157, 157, 164, 164, 167, 169, 178, 178, 194, 194, 197, 201, 201, 210, 219, 225], "ζ = 1/2": [31, 31, 36, 40, 40, 59, 59, 66, 66, 77, 85, 99, 107, 107, 107, 116, 116, 122, 122, 122, 142, 142, 147, 151, 155, 155, 158, 158, 158, 158, 171, 174, 176, 176, 193, 193, 198, 198, 201, 213, 224, 230]}}, "density_of_states": {"bin_width_cm-1": 20, "percent_of_modes": [0, 4, 9, 11, 6, 10, 11, 13, 15, 9, 7, 3]}, "mean_frequency_cm-1": 130, "mean_frequency_by_element_cm-1": {"Cu": 104, "In": 113, "Se": 145}, "debye_temperature_of_the_mean_frequency_K": 250, "widest_gap_cm-1": 12, "branch_groups": [{"branches": 34, "range_cm-1": [0, 181], "kinetic_energy_percent": {"Se": 53, "In": 38}}, {"branches": 8, "range_cm-1": [193, 233], "kinetic_energy_percent": {"Se": 73, "In": 26}}], "zero_point_energy_meV_per_atom": 24.3, "vibrational_free_energy_meV_per_atom": {"50 K": 23, "100 K": 17, "200 K": -7, "298 K": -44, "600 K": -198, "1000 K": -463}, "vibrational_entropy_J_per_K_mol_atoms": {"50 K": 6.1, "100 K": 16.0, "200 K": 30.6, "298 K": 40.0, "600 K": 57.1, "1000 K": 69.7}, "isochoric_heat_capacity_J_per_K_mol_atoms": {"50 K": 10.0, "100 K": 18.4, "200 K": 22.9, "298 K": 24.0, "600 K": 24.7, "1000 K": 24.9}, "isochoric_specific_heat_at_298_K_J_per_g_K": 0.265, "mean_on_site_force_constant_N_per_m": {"Cu": 46, "In": 109, "Se": 110}, "rms_displacement_along_one_axis_at_298_K_Å": {"Cu": 0.138, "In": 0.122, "Se": 0.108}, "rms_displacement_along_one_axis_at_0_K_Å": {"Cu": 0.055, "In": 0.043, "Se": 0.043}}, "structure": {"cell": {"a": 11.21}, "sites": [["Cu", "4a", 0, 0, 0], ["In", "4c", 0.25, 0.25, 0.25], ["In", "16e", 0.6317, 0.6317, 0.6317], ["Se", "16e", 0.3843, 0.3843, 0.3843], ["Se", "16e", 0.8737, 0.8737, 0.8737]], "relaxed_in": "r²SCAN+rVV10", "starting_structure": "a calculated one from the Alexandria database"}, "ground_state": {"method": "r²SCAN+rVV10", "program": "dft", "energy_above_hull_meV_per_atom": 0, "magnetic_order": "none"}, "notes_on_the_results": {"notes": ["The zone's boundary is listed only where a wave doubles the cell. The softest mode there has 50% of its kinetic energy on In and 43% on Se, and moves the atoms mostly across the wavevector. In moves furthest.", "It's calculated as a metal, without LO–TO splitting, so if the real crystal has a gap, the top of each band of modes may be too low."]}, "run_times": {"this_property": ["r²SCAN+rVV10 single point (14 atoms, 128 k-points): 26 s on 4 vCPUs (Intel Xeon).", "r²SCAN+rVV10 single point, 24 runs: from 25 s (14 atoms, 128 k-points) to 1.9 min (28 atoms, 64 k-points) on 16 vCPUs (Intel Xeon), summing to 28 min.", "phonopy, phonon spectrum and thermal properties from given force constants (14 atoms): 2 s on 4 vCPUs (AMD EPYC).", "phonopy, phonon density of states from given force constants (14 atoms): 2 s on 4 vCPUs (AMD EPYC).", "phonopy, phonon dispersion from given force constants (14 atoms): 2 s on 4 vCPUs (AMD EPYC).", "Together these used 7.4 vCPU-hours."]}}